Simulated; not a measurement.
{"formula": "Zr5Sn", "space_group": "Cmmm", "property": "optical response and colour of a metal", "method": {"name": "r²SCAN", "program": "dft", "known_error": "In our tests on 21 metals, its reflectance near 633 nm missed the measured one by 4 percentage points in the median, but by 19 to 28 in copper, TiN and AuAl₂, and in an earlier test by 38 in VN."}, "notes": ["The spectrum is that of independent particles, without local fields or spin–orbit coupling. The free electrons' damping isn't calculated, but taken as 0.1 eV. The transitions between bands are smeared by 0.1 eV, and their lifetimes, which would smooth peaks and dips, are left out.", "A reflectance is a flat surface's at normal incidence, and the colour is that of its mirror reflection in daylight. They and ε are means over polarisations. The film is free-standing and has that mean ε, and the sunlight is AM1.5G. The sphere is far smaller than the wavelength, and a value for a range is a mean over photon energy. The dip is the lowest clear local minimum from 390 to 750 nm, and its place is only rough.", "The lowest plasmon is taken as the first energy at which ε₁ rises through zero with an ε₂ under 2, or under 5 if that zero is sharp. The strongest peak of energy loss can lie far higher. Over 8 eV ε₁ often grazes zero, so the plasmon can be many eV wide, and another zero could have counted. Its energy hasn't been tested against measurement."], "caution": "The crystal's structure or ground state is in some doubt; see the notes after the results.", "values": {"unscreened_plasma_energy_of_free_electrons_eV": 2.98, "least_unscreened_plasma_energy_over_polarisations_eV": 2.57, "polarisation_of_plasmon_and_onset": "along a", "lowest_plasmon_eV": 16.33, "interband_onset_eV": null, "reflectance_percent": {"450 nm": 56, "550 nm": 53, "633 nm": 51, "650 nm": 53}, "permittivity_at_633_nm": {"ε1": 0.67, "ε2": 18}, "dip_in_reflectance": {"wavelength_nm": 610, "reflectance_percent": 50}, "interband_ε2": {"0.5 eV": 85, "0.75 eV": 59, "1 eV": 50, "1.25 eV": 37, "1.5 eV": 26, "2 eV": 18, "3 eV": 16, "5 eV": 8.9}, "colour_CIELAB": {"L*": 78, "a*": -1, "b*": -3, "C*": 3}, "sunlight_absorbed_by_an_opaque_piece_percent": 39, "daylight_through_a_10_nm_film_percent": 22, "width_of_hyperbolic_range_eV": 0.0, "absorption_of_a_small_sphere_in_water_um2_per_um3": {"400 to 700 nm": 13, "700 to 1350 nm": 4.8}, "mean_interband_ε2_from_800_to_2500_nm": 49}, "structure": {"cell": {"a": 4.399, "b": 14.253, "c": 4.352}, "sites": [["Zr", "2a", 0, 0, 0], ["Zr", "4i", 0, 0.3334, 0], ["Zr", "4j", 0, 0.1683, 0.5], ["Sn", "2c", 0.5, 0, 0.5]], "relaxed_in": "r²SCAN", "starting_structure": "a calculated one from the Alexandria database"}, "ground_state": {"method": "r²SCAN", "program": "dft", "energy_above_hull_meV_per_atom": 33, "magnetic_order": "none"}, "notes_on_the_results": {"notes": ["The free electrons' plasma energy is 2.98 eV (3.2 along a, 2.6 along b and 3.1 along c). The plasmon is given for light polarised along a, where the crystal conducts best. That polarisation's ε₁ first rises through zero at 1.97 eV, but with an ε₂ of 17 that is too damped to count as a plasmon. The lowest zero that is sharp, or has little loss, is the plasmon at 16.33 eV.", "For light polarised along a, the ε₂ of the transitions between bands is already over 1 at 0.3 eV, the lowest energy that is looked at, so no onset is given. A clear window, in which it stays under 1 just above the plasmon, is looked for only where the plasmon lies under 5 eV.", "At 633 nm, by axis, ε is −0.37 + 17i along a, 1.3 + 20i along b and 1.1 + 17i along c. Depending on the polarisation, it reflects 51% along a, 53% along b and 49% along c, a contrast of 3 points by the unrounded values.", "The absorption of a small sphere of it in water has no strong, clear peak between 0.5 and 5 eV, but rises to 60 μm² per μm³ by 5 eV. The sphere's plasmon needs ε₁ near −3.5 and a small ε₂.", "From 0.39 eV to 1.04 eV, ε₁ is negative for one polarisation and positive for another, and that is the widest of several such stretches. But to count as hyperbolic it has to be larger in size than ε₂ in both, and no such range is 0.05 eV wide. Within that stretch it comes nearest at 0.80 eV, where ε is −22 + 61i along a, 5.5 + 60i along b and 7.0 + 56i along c.", "The remaining notes are on the crystal's structure and ground state.", "Learned potentials relaxed some other structures of this formula and put them higher, and DFT didn't calculate them, so one may still be lower."]}, "run_times": {"this_property": ["r²SCAN single point with independent-particle optics (6 atoms, 400 k-points, 100-point k-mesh for the optics, 102 bands, k·p interpolation between the k-points): 56 s on 4 vCPUs (AMD EPYC)."]}}